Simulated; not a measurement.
{"formula": "TiRh6In5", "space_group": "Cmmm", "property": "relaxed structure and formation energy", "method": {"name": "r²SCAN", "program": "dft", "known_error": "On alloys and other crystals with few anions or none in our tests, it missed measured formation enthalpies by 0.05 eV per atom and volumes by 1.5% on average. Its competing phases and elements may have used any of our builds. Put on one zero, their energies agreed within 0.13 meV per atom in nine of ten, but about one magnetic run in fifty ended in another state."}, "notes": ["The hull is built from a list of measured and predicted phases of these elements, in the same method. Most of those were relaxed by a learned potential and then loosely by DFT, which in a few left the potential's cell as it was.", "In our tests the cohesive energies of 22 transition metals missed by 0.4 eV per atom on average, and a compound carries its elements' errors in proportion.", "The states at the Fermi level are averaged over about 0.1 eV.", "A label such as Rh1 counts that element's sites, in the structure's order.", "The formation energy is relative to ω-Ti (lower in r²SCAN than its usual form), fcc Rh and tetragonal In.", "Our list of phases has no other structure of this formula, so none was compared."], "values": {"formation_energy_eV_per_atom": -0.602, "energy_above_hull_meV_per_atom": 0, "cohesive_energy_eV_per_atom": 4.71, "band_gap_eV": 0.0, "states_at_fermi_level_per_eV_per_atom": 0.33, "unenhanced_sommerfeld_coefficient_mJ_per_K2_per_mol_of_atoms": 0.77, "density_g_per_cm3": 10.62, "volume_Å3_per_atom": 16.15, "magnetic_order": "none", "dimensions_of_bonding": 3, "is_polar": false, "nearest_neighbours_Å": {"Rh–In": 2.71, "Ti–Rh": 2.71}, "neighbours": {"Ti": "8 Rh (4 at 2.71 and 4 at 2.72 Å) and 4 In at 3.08 Å", "Rh1": "6 In (2 at 2.71 and 4 at 2.80 Å), 2 Ti at 2.72 Å and 4 Rh at 3.06 Å", "Rh2": "1 Ti at 2.71 Å, 7 In at 2.74 to 2.83 Å and 4 Rh (2 at 3.06 and 2 at 3.16 Å)", "In1": "8 Rh (4 at 2.75 and 4 at 2.80 Å) and 4 In at 3.09 Å", "In2": "8 Rh (2 at 2.71, 4 at 2.74 and 2 at 2.79 Å), 2 Ti at 3.08 Å and 2 In at 3.11 Å", "In3": "8 Rh (4 at 2.78, 2 at 2.80 and 2 at 2.83 Å) and 4 In (2 at 3.09 and 2 at 3.11 Å)"}, "lowest_mixture_of_other_formulas": [{"formula": "RhIn", "space_group": "Pm-3m", "share_of_atoms": 0.667, "formation_energy_eV_per_atom": -0.515, "structure_is_from": "the Materials Project"}, {"formula": "Rh2TiIn", "space_group": "I4/mmm", "share_of_atoms": 0.333, "formation_energy_eV_per_atom": -0.773, "structure_is_from": "OQMD"}], "energy_above_that_mixture_meV_per_atom": 0}, "structure": {"cell": {"a": 4.371, "b": 13.137, "c": 6.751}, "sites": [["Ti", "2a", 0, 0, 0], ["Rh", "4l", 0, 0.5, 0.2396], ["Rh", "8n", 0, 0.1633, 0.2446], ["In", "2d", 0, 0, 0.5], ["In", "4i", 0, 0.3345, 0], ["In", "4j", 0, 0.3341, 0.5]], "relaxed_in": "r²SCAN", "before_relaxation": {"source": "a calculated one from the Alexandria database", "space_group": "Cmmm", "cell": {"a": 4.395, "b": 13.222, "c": 6.857}, "sites": [["Ti", "2a", 0, 0, 0], ["Rh", "4l", 0, 0.5, 0.2384], ["Rh", "8n", 0, 0.163, 0.2441], ["In", "2d", 0, 0, 0.5], ["In", "4i", 0, 0.3344, 0], ["In", "4j", 0, 0.334, 0.5]]}}, "notes_on_the_results": {"notes": ["DFT reaches this structure both by itself and after a learned potential has taken the relaxation's first steps. No distortion of lower symmetry was looked for, except any that an order of spins or orbitals brings, so the crystal may be unstable against one.", "No lower state came from starting with parallel spins."]}, "run_times": {"relaxation_and_ground_state": ["The learned potential PET-MAD, first guess at the structure, which DFT may not use (12 atoms): 13 s on 4 vCPUs (AMD EPYC).", "r²SCAN single point, 5 runs (12 atoms): from 13 s (160 k-points, light settings) to 25 s (160 k-points, spin-polarised, light settings) on 4 vCPUs (AMD EPYC), summing to 95 s.", "r²SCAN single point (12 atoms, 480 k-points): 11 s on 16 vCPUs (AMD EPYC).", "r²SCAN relaxation, 3 runs (12 atoms, 192 k-points): from 8 s (2 steps) to 44 s (spin-polarised, 10 steps) on 16 vCPUs (AMD EPYC), summing to 90 s.", "r²SCAN relaxation (12 atoms, 72 k-points, 5 steps): 20 s on 4 vCPUs (AMD EPYC).", "r²SCAN single point with band energies (12 atoms, 216 k-points, bands at 214 k-points): 20 s on 16 vCPUs (AMD EPYC).", "Together these used 41 vCPU-minutes."]}}